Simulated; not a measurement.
{"formula": "Pd6Cu2Au", "space_group": "Fmmm", "property": "optical response and colour of a metal", "method": {"name": "r²SCAN", "program": "dft", "known_error": "In our tests on 21 metals, its reflectance near 633 nm missed the measured one by 4 percentage points in the median, but by 19 to 28 in copper, TiN and AuAl₂, and in an earlier test by 38 in VN."}, "notes": ["The spectrum is that of independent particles, without local fields or spin–orbit coupling. The free electrons' damping isn't calculated, but taken as 0.1 eV. The transitions between bands are smeared by 0.1 eV, and their lifetimes, which would smooth peaks and dips, are left out.", "A reflectance is a flat surface's at normal incidence, and the colour is that of its mirror reflection in daylight. They and ε are means over polarisations. The film is free-standing and has that mean ε, and the sunlight is AM1.5G. The sphere is far smaller than the wavelength, and a value for a range is a mean over photon energy.", "r²SCAN puts the filled d bands of Cu too high, so any transitions from them begin too low, in a true metal by some tenths of an eV.", "The lowest plasmon is taken as the first energy at which ε₁ rises through zero with an ε₂ under 2, or under 5 if that zero is sharp."], "values": {"unscreened_plasma_energy_of_free_electrons_eV": 5.92, "least_unscreened_plasma_energy_over_polarisations_eV": 5.7, "polarisation_of_plasmon_and_onset": "none, as they are those of the mean ε", "lowest_plasmon_eV": null, "interband_onset_eV": null, "reflectance_percent": {"450 nm": 59, "550 nm": 66, "633 nm": 68, "650 nm": 69}, "permittivity_at_633_nm": {"ε1": -13, "ε2": 17}, "interband_ε2": {"0.5 eV": 59, "0.75 eV": 50, "1 eV": 40, "1.25 eV": 31, "1.5 eV": 24, "2 eV": 17, "3 eV": 9.5, "5 eV": 5.5}, "plasmonic_quality_−ε1/ε2_at_633_nm": 0.72, "colour_CIELAB": {"L*": 85, "a*": 0, "b*": 6, "C*": 6}, "sunlight_absorbed_by_an_opaque_piece_percent": 29, "daylight_through_a_10_nm_film_percent": 26, "width_of_hyperbolic_range_eV": 0.0, "absorption_of_a_small_sphere_in_water_um2_per_um3": {"400 to 700 nm": 19, "700 to 1350 nm": 3.7}, "mean_interband_ε2_from_800_to_2500_nm": 40}, "structure": {"cell": {"a": 3.854, "b": 11.616, "c": 11.671}, "sites": [["Pd", "8h", 0, 0.3332, 0], ["Pd", "16m", 0, 0.162, 0.1698], ["Cu", "8i", 0, 0, 0.3307], ["Au", "4a", 0, 0, 0]], "relaxed_in": "r²SCAN", "starting_structure": "a calculated one from the Alexandria database"}, "ground_state": {"method": "r²SCAN", "program": "dft", "energy_above_hull_meV_per_atom": 14, "magnetic_order": "none"}, "notes_on_the_results": {"notes": ["The free electrons' plasma energy is 5.92 eV (6.2 along a, 5.7 along b and 5.9 along c). The mean ε₁ first rises through zero at 7.34 eV, but with an ε₂ of 2.3 that is too damped to count as a plasmon. With such a loss a zero counts only if its width is under a fifth of its energy, and this one's width is 3.84 eV. The mean ε has no plasmon up to 24 eV.", "The mean ε₂ of the transitions between bands is already over 1 at 0.3 eV, the lowest energy that is looked at, so no onset is given.", "At 633 nm, depending on the polarisation, it reflects 70% along a, 66% along b and 69% along c, a contrast of 3 points by the unrounded values.", "The absorption of a small sphere of it in water has no strong, clear peak between 0.5 and 5 eV, but rises to 92 μm² per μm³ by 5 eV. The sphere's plasmon needs ε₁ near −3.5 and a small ε₂."]}, "run_times": {"this_property": ["r²SCAN single point with independent-particle optics (9 atoms, 648 k-points, 157 bands, k·p interpolation between the k-points): 3.3 min on 4 vCPUs (AMD EPYC)."]}}